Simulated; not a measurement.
{"formula": "La8CoPt2", "space_group": "C2/m", "property": "electric field gradients and quadrupole couplings", "method": {"name": "r²SCAN", "program": "dft", "known_error": "These runs use the DFT code's usual PAW data, as the ground state did."}, "notes": ["The gradients are for atoms at rest. Vzz is the tensor's principal value of largest size. A coupling is the size of eQVzz/h, for the isotope's tabulated quadrupole moment Q (Stone, IAEA, INDC(NDS)-0833, 2021). A site's number counts its element's sites in the structure's order.", "Spin–orbit coupling is left out, which can move the gradients at and beside Pt. In our tests it moved some heavy elements' by next to nothing, and Bi's in Bi₂Se₃ by over half.", "We haven't compared a gradient at Pt with measurement, so the known error doesn't cover it.", "The gradients are those of the magnetic state, whose order, uneven filling of the orbitals or slight distortion can give a site a gradient or an asymmetry that the structure's symmetry forbids. Where it makes a site's atoms differ, the largest is given. An NQR line leaves out the hyperfine field of that order, which would split it.", "The remaining notes are on the crystal's structure and ground state.", "r²SCAN puts the magnetic metals Cr, Fe and Co too low in energy beside many of their compounds, so one that has been made can seem unstable, most of all where that element is among its competing phases."], "caution": "Some of these results are doubtful; see the notes after them.", "values": {"sites": {"La1": {"Vzz_1e21_V_per_m2": 10.6, "asymmetry": 0.01, "isotope": "139La", "quadrupole_coupling_size_MHz": 52.7, "highest_NQR_line_MHz": 11.3}, "La2": {"Vzz_1e21_V_per_m2": -2.58, "asymmetry": 0.34, "isotope": "139La", "quadrupole_coupling_size_MHz": 12.8, "highest_NQR_line_MHz": 2.72}, "La3": {"Vzz_1e21_V_per_m2": 5.83, "asymmetry": 0.27, "isotope": "139La", "quadrupole_coupling_size_MHz": 29.0, "highest_NQR_line_MHz": 6.17}, "La4": {"Vzz_1e21_V_per_m2": -9.82, "asymmetry": 0.67, "isotope": "139La", "quadrupole_coupling_size_MHz": 48.9, "highest_NQR_line_MHz": 9.99}, "Co": {"Vzz_1e21_V_per_m2": -8.62, "asymmetry": 0.53, "isotope": "59Co", "quadrupole_coupling_size_MHz": 87.5, "highest_NQR_line_MHz": 18.2}, "Pt": {"Vzz_1e21_V_per_m2": 23.8, "asymmetry": 0.45, "Vzz_axis": "along b"}}}, "structure": {"cell": {"a": 19.282, "b": 3.966, "c": 9.25, "beta": 94.01}, "sites": [["La", "4i", 0.0946, 0, 0.5405], ["La", "4i", 0.1561, 0, 0.9763], ["La", "4i", 0.2784, 0, 0.6635], ["La", "4i", 0.4912, 0, 0.8094], ["Co", "2a", 0, 0, 0], ["Pt", "4i", 0.3315, 0, 0.2636]], "relaxed_in": "r²SCAN", "starting_structure": "a calculated one from the Alexandria database"}, "ground_state": {"method": "r²SCAN", "program": "dft", "energy_above_hull_meV_per_atom": 50, "magnetic_order": "ferrimagnetic"}, "notes_on_the_results": {"notes": ["By Löwdin's projections in the DFT code, Pt's d orbitals hold 8.93 electrons, and dxy + dx²−y² − (dxz + dyz)/2 − dz² is +0.03, with z along the axis of Vzz. These counts move charge from anions to cations, so they compare only between sites with like neighbours, and to about 0.03 electron. A positive imbalance makes Vzz more positive, but uneven p orbitals, which aren't counted, often outweigh it.", "The gradient at Pt is what is left of large parts that cancel.", "At La1, La2, La3, La4 and Co, a coarser mesh of k-points may change the gradient by up to a quarter, or by 0.04 × 10²¹ V/m² where it is small.", "The remaining notes are on the crystal's structure and ground state.", "DFT often gives a metal weak moments that the real one lacks, so this one's may not be real."]}, "run_times": {"this_property": ["r²SCAN single point with electric field gradients (11 atoms, 576 k-points, spin-polarised): 9.8 min on 16 vCPUs (Intel Xeon).", "r²SCAN single point with electric field gradients on a coarser k-mesh as a check (11 atoms, 270 k-points, spin-polarised): 2.5 min on 16 vCPUs (Intel Xeon).", "r²SCAN single point, 2 runs (11 atoms, 270 k-points, spin-polarised): 4.8 to 18 min each on 16 vCPUs (AMD EPYC).", "Together these used 9.3 vCPU-hours."]}}